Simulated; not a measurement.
{"formula": "Mg3TiAu12", "space_group": "P4/mmm", "property": "orbital make-up of the electronic states", "method": {"name": "r²SCAN, with Löwdin's projections of the states", "program": "our DFT code", "known_error": "In our tests on 61 crystals, our DFT code and VASP agreed within 0.05 eV on a centre and 1 point on a share nine times in ten, but another choice of orbitals often changes a share by 10 to 60% of itself, and typically moves a centre by 0.1 eV, or by 0.3 for an early metal's d and 0.7 for a metal's p."}, "notes": ["Our DFT code projects the states on free atoms' orbitals, made orthogonal by Löwdin's method, and our own script averages over energy, so counts and shares are approximate.", "A shell's centre is the mean energy of the middle 80% of its filled states, over all its element's atoms, and its marks are the means around their 10% and 90% points. Its count includes its share of the bonds, so a formally empty shell has one too.", "Energies are from the Fermi level, and states are counted down to −12 eV, or −17 for Ti 3d. A shell may have gaps between its marks, so its centre is a mean and needn't be a level. Weight in a distant band can pull a mark far out, and the centre too.", "Densities of states are of both spins, and are converged to about 5%, except beside narrow peaks and in dips. Those at the Fermi level are averaged over about 0.1 eV, so beside a steep edge they take in its tail.", "These states are calculated without spin–orbit coupling, which would split Au 5d.", "The remaining notes are on the crystal's structure and ground state.", "r²SCAN can give a metal moments that are too large, or that the real one lacks, and can choose the wrong order."], "caution": "Some of these results are doubtful; see the notes after them.", "structure": {"cell": {"a": 4.118, "c": 16.371}, "sites": [["Mg", "1a", 0, 0, 0], ["Mg", "2g", 0, 0, 0.2496], ["Ti", "1b", 0, 0, 0.5], ["Au", "1c", 0.5, 0.5, 0], ["Au", "1d", 0.5, 0.5, 0.5], ["Au", "2h", 0.5, 0.5, 0.251], ["Au", "4i", 0, 0.5, 0.125], ["Au", "4i", 0, 0.5, 0.3766]], "relaxed_in": "r²SCAN", "starting_structure": "a calculated one from the Alexandria database"}, "values": {"filled_shells": {"Ti 3d": {"electrons_per_atom": 2.8, "centre_eV": -2.03, "lower_mark_eV": -6.2, "upper_mark_eV": -0.1}, "Au 5d": {"electrons_per_atom": 9.8, "centre_eV": -4.85, "lower_mark_eV": -6.6, "upper_mark_eV": -3.0}}, "states_at_the_fermi_level_per_eV_per_atom": 0.45, "mean_states_per_eV_per_atom_in_ranges_from_the_fermi_level": {"−1.5 to 0 eV": 0.32, "−0.3 to 0 eV": 0.39, "0 to 0.3 eV": 0.46, "0 to 1.5 eV": 0.43}, "shares_at_the_fermi_level_percent": {"Ti 3d": 31, "Au 5d": 19, "the rest": 50}, "states_at_the_fermi_level_per_eV_per_atom_of_its_element": {"Ti 3d": 2.24, "Au 5d": 0.11}}, "ground_state": {"method": "r²SCAN", "program": "our DFT code", "energy_above_hull_meV_per_atom": 70, "magnetic_order": "antiferromagnetic"}, "notes_on_the_results": {"notes": ["Within 1.5 eV of the Fermi level the density of states, per eV and atom and averaged over about 0.1 eV, is highest (0.59) at −0.50 eV. Within 1.5 eV of the Fermi level it is lowest (0.12) at −1.10 eV.", "The rest of the states lies in shells that aren't named, such as most elements' outer s, or in no orbital, as between the atoms. At the Fermi level it is so large that the named shells are a poor description. Most metals' empty p shells aren't projected on, so their neighbours' counts and shares take in part of that weight."]}, "run_times": {"this_property": ["Our DFT code, r²SCAN single point with density of states (32 atoms, 108 k-points, 484-point k-mesh for the density of states, spin-polarised): 6.2 min on 16 vCPUs (Intel Xeon)."]}}